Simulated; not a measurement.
{"formula": "La2Rh4GaSb3", "space_group": "P-4m2", "property": "electric field gradients and quadrupole couplings", "method": {"name": "r²SCAN", "program": "dft", "known_error": "In our tests on 74 crystals, none a known magnet or with a U, 83 quadrupole couplings lay typically 10% from the measured ones, but small ones can be far off, and in four salts with nearly degenerate d orbitals Fe's Mössbauer splittings were mostly 1.6 to 3 times too large."}, "notes": ["The gradients are for atoms at rest. Vzz is the tensor's principal value of largest size. A coupling is the size of eQVzz/h, for the isotope's tabulated quadrupole moment Q (Stone, IAEA, INDC(NDS)-0833, 2021). A site's number counts its element's sites in the structure's order.", "Spin–orbit coupling is left out, which can move the gradients at and beside Sb. In our tests it moved some heavy elements' by next to nothing, and Bi's in Bi₂Se₃ by over half.", "The gradients are those of the magnetic state, whose order, uneven filling of the orbitals or slight distortion can give a site a gradient or an asymmetry that the structure's symmetry forbids. Where it makes a site's atoms differ, the largest is given. An NQR line leaves out the hyperfine field of that order, which would split it.", "The remaining notes are on the crystal's structure and ground state.", "The magnetic orders were compared without spin–orbit coupling, which is strong on Rh, and can change which is lowest."], "caution": "Some of these results are doubtful; see the notes after them.", "structure": {"cell": {"a": 4.445, "c": 10.621}, "sites": [["La", "2g", 0, 0.5, 0.2574], ["Rh", "1a", 0, 0, 0], ["Rh", "1b", 0.5, 0.5, 0], ["Rh", "2g", 0, 0.5, 0.6232], ["Ga", "1c", 0.5, 0.5, 0.5], ["Sb", "1d", 0, 0, 0.5], ["Sb", "2g", 0, 0.5, 0.8665]], "relaxed_in": "r²SCAN", "starting_structure": "a calculated one from the Alexandria database"}, "values": {"sites": {"La": {"Vzz_1e21_V_per_m2": 2.73, "asymmetry": 0.76, "isotope": "139La", "quadrupole_coupling_size_MHz": 13.6, "highest_NQR_line_MHz": 2.74}, "Rh1": {"Vzz_1e21_V_per_m2": -3.41, "asymmetry": 0.0}, "Rh2": {"Vzz_1e21_V_per_m2": -2.7, "asymmetry": 0.0}, "Rh3": {"Vzz_1e21_V_per_m2": 4.79, "asymmetry": 0.26}, "Ga": {"Vzz_1e21_V_per_m2": -4.42, "asymmetry": 0.0, "isotope": "69Ga", "quadrupole_coupling_size_MHz": 18.3, "highest_NQR_line_MHz": 9.15}, "Sb1": {"Vzz_1e21_V_per_m2": -9.16, "asymmetry": 0.0, "Vzz_axis": "along c", "isotope": "121Sb", "quadrupole_coupling_size_MHz": 120, "highest_NQR_line_MHz": 36.1}, "Sb2": {"Vzz_1e21_V_per_m2": -3.49, "asymmetry": 0.05, "Vzz_axis": "along c (towards a neighbouring Rh)", "isotope": "121Sb", "quadrupole_coupling_size_MHz": 45.9, "highest_NQR_line_MHz": 13.8}}}, "ground_state": {"method": "r²SCAN", "program": "dft", "energy_above_hull_meV_per_atom": 3, "magnetic_order": "ferromagnetic", "kind_of_order_is_decided_in_this_method": false}, "notes_on_the_results": {"notes": ["By Löwdin's projections, Sb1's p orbital along the axis of Vzz holds 1.19 electrons, and the two across it 1.07 each on average; Sb2's p orbital along the axis of Vzz holds 1.14 electrons, and the two across it 1.14 each on average. These counts move charge from anions to cations, so they compare only between sites with like neighbours, and to about 0.03 electron. In our tests an imbalance of under 0.2 electron followed the gradient poorly.", "At La, Rh1, Rh2, Rh3 and Ga, a coarser mesh of k-points may change the gradient by up to a quarter, or by 0.04 × 10²¹ V/m² where it is small.", "The remaining notes are on the crystal's structure and ground state.", "The magnetic order is undecided, since the lowest states are too close to rank with confidence. DFT often gives a metal weak moments that the real one lacks, so this one's may not be real."]}, "run_times": {"this_property": ["r²SCAN single point with electric field gradients, 2 runs (10 atoms, spin-polarised): 53 s (864 k-points) and 2.3 min (1,960 k-points) on 16 vCPUs (AMD EPYC).", "r²SCAN single point (10 atoms, 512 k-points, spin-polarised): 63 s on 16 vCPUs (AMD EPYC).", "Together these used 67 vCPU-minutes."]}}